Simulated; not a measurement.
{"formula": "YZn2In2", "space_group": "I4/mmm", "property": "relaxed structure and formation energy", "method": {"name": "r²SCAN", "program": "our DFT code", "known_error": "On alloys and other crystals with few anions or none in our tests, it missed measured formation enthalpies by 0.05 eV per atom and volumes by 1.5% on average. Its competing phases and elements may have used any of our builds. Put on one zero, their energies agreed within 0.13 meV per atom in nine of ten, but about one magnetic run in fifty ended in another state."}, "notes": ["A learned potential took the relaxation's first steps, and DFT finished it. No distortion of lower symmetry was looked for, except any that an order of spins or orbitals brings, so the crystal may be unstable against one.", "The hull is built from a list of measured and predicted phases of these elements, in the same method. Most of those were relaxed by a learned potential and then loosely by DFT, which in a few left the potential's cell as it was.", "In our tests the cohesive energies of 22 transition metals missed by 0.4 eV per atom on average, and a compound carries its elements' errors in proportion.", "The states at the Fermi level are averaged over about 0.1 eV.", "The formation energy is relative to hcp Y (ferromagnetic in r²SCAN, unlike the real metal; the moments lower that metal by about 40 meV per Y atom), hcp Zn and tetragonal In.", "Our list of phases has no other structure of this formula, so none was compared."], "values": {"formation_energy_eV_per_atom": -0.382, "energy_above_hull_meV_per_atom": 53, "cohesive_energy_eV_per_atom": 2.75, "band_gap_eV": 0.0, "states_at_fermi_level_per_eV_per_atom": 0.2, "unenhanced_sommerfeld_coefficient_mJ_per_K2_per_mol_of_atoms": 0.48, "density_g_per_cm3": 7.06, "volume_Å3_per_atom": 21.13, "magnetic_order": "none", "dimensions_of_bonding": 3, "is_polar": false, "nearest_neighbours_Å": {"Zn–Zn": 2.33, "Zn–In": 2.74, "Y–Zn": 3.25}, "neighbours": {"Y": "8 Zn at 3.25 Å and 8 In at 3.58 Å", "Zn": "1 Zn at 2.33 Å, 4 In at 2.74 Å and 4 Y at 3.25 Å", "In": "4 Zn at 2.74 Å, 4 In at 3.04 Å and 4 Y at 3.58 Å [distorted cuboctahedron]"}, "lowest_mixture_of_other_formulas": [{"formula": "YIn3", "space_group": "Pm-3m", "share_of_atoms": 0.486, "formation_energy_eV_per_atom": -0.528, "structure_is_from": "the Materials Project"}, {"formula": "Y2Zn17", "space_group": "R-3m", "share_of_atoms": 0.407, "formation_energy_eV_per_atom": -0.283, "structure_is_from": "the Materials Project"}, {"formula": "YZnIn", "space_group": "P6_3mc", "share_of_atoms": 0.107, "formation_energy_eV_per_atom": -0.593, "structure_is_by_analogy": true}], "energy_above_that_mixture_meV_per_atom": 53}, "structure": {"cell": {"a": 4.298, "c": 11.436}, "sites": [["Y", "2a", 0, 0, 0], ["Zn", "4e", 0, 0, 0.3983], ["In", "4d", 0, 0.5, 0.25]], "relaxed_in": "r²SCAN", "before_relaxation": {"source": "a calculated one from the Open Quantum Materials Database", "space_group": "I4/mmm", "cell": {"a": 4.325, "c": 11.493}, "sites": [["Y", "2a", 0, 0, 0], ["Zn", "4e", 0, 0, 0.3981], ["In", "4d", 0, 0.5, 0.25]]}}, "repeats": [{"of": "relaxation and ground state", "report": ["VASP relaxed YZn₂In₂ again in r²SCAN, from our DFT code's structure but with its own starting spins, with VASP's own PAW files and energies of the elements. Our DFT code's values are in brackets.", "It has space group I4/mmm, with a = 4.300 Å (4.298 Å), c = 11.442 Å (11.436 Å), and no atom shifted by more than 0.002 Å within the cell.", "Formation energy: −0.385 eV per atom (−0.382).", "Volume: 21.16 Å³ per atom (21.13).", "Gap: 0.00 eV (0.00)."], "run_times": {"this_calculation": ["The learned potential PET-OMat, finite-difference Hessian to precondition DFT's relaxation (5 atoms): 10 s on 4 vCPUs (AMD EPYC)."]}}], "notes_on_the_results": {"notes": ["No lower state came from starting with parallel spins."]}, "run_times": {"relaxation_and_ground_state": ["The learned potential PET-MAD, first guess at the structure, which DFT may not use (5 atoms): 14 s on 4 vCPUs (AMD EPYC).", "Our DFT code, r²SCAN single point, 5 runs (5 atoms): from 5 s (288 k-points, light settings) to 9 s (100 k-points, spin-polarised) on 4 vCPUs (AMD EPYC), summing to 36 s.", "Our DFT code, r²SCAN relaxation (5 atoms, 400 k-points, 4 steps): 8 s on 4 vCPUs (AMD EPYC).", "Our DFT code, r²SCAN single point with band energies (5 atoms, 400 k-points, bands at 184 k-points): 11 s on 4 vCPUs (AMD EPYC).", "Together these used 4.6 vCPU-minutes."]}}